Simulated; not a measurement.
{"formula": "TiO2", "space_group": "C2/m", "property": "refractive index and optical absorption", "method": {"name": "r²SCAN by independent particles, moved to HSE06's gap, without excitons, local fields, phonons or spin–orbit coupling", "program": "dft", "known_error": "In our tests on 54 crystals with direct gaps over 1.2 eV, it missed the refractive index measured below the gap by 3% on average, while Abbe numbers were about a quarter too high, and absorption near the edge was often only half the measured."}, "notes": ["The onsets share the error of HSE06's gap. In our tests on 35 oxides of early transition metals to which it gave over 4 eV, HSE06's gap was always wider than the measured one, mostly an edge of absorption, by 1.0 eV on average.", "Coordinates of k are in the reciprocal axes of the conventional cell.", "The remaining notes are on the crystal's structure and ground state.", "In a wide-gap oxide of Ti, V, Nb, Ta, Mo or W, the gap in r²SCAN is typically 0 to 15% below the measured edge of absorption, by our tests."], "structure": {"cell": {"a": 12.188, "b": 3.733, "c": 6.561, "beta": 107.01}, "sites": [["Ti", "4i", 0.1006, 0, 0.2096], ["Ti", "4i", 0.1945, 0, 0.7827], ["O", "4i", 0.0583, 0, 0.8705], ["O", "4i", 0.133, 0, 0.5037], ["O", "4i", 0.264, 0, 0.153], ["O", "4i", 0.3615, 0, 0.7942]], "relaxed_in": "r²SCAN", "starting_structure": "a calculated one from the Materials Project"}, "values": {"refractive_index_at_long_wavelengths": 2.22, "electronic_permittivity": 4.94, "refractive_index_at_589_nm": 2.3, "refractive_index_at_589_nm_by_polarisation": {"at 11° from a": 2.27, "along b": 2.29, "at 28° from c": 2.35}, "birefringence_at_long_wavelengths": 0.079, "birefringence_at_589_nm": 0.089, "abbe_number": 21, "onset_of_direct_absorption_at_1_per_μm_eV": 4.58, "onset_above_band_gap_eV": 0.2, "onset_of_direct_absorption_at_10_per_μm_eV": 4.8, "direct_absorption_at_589_nm_per_μm": 0, "efficiency_of_an_ideal_solar_cell_0.5_μm_thick_by_direct_absorption_percent": 0.0}, "measured": ["Measured on TiO2 (rutile, P42/mnm): electronic permittivity 7.37 (weighted mean over directions).", "Measured on TiO2 (rutile, P42/mnm): electronic permittivity 7.3 (square of refractive index).", "Measured on TiO2 (anatase, I41/amd): refractive index 2.55 (in air).", "Measured on TiO2 (phase not stated): refractive index 2.55 (single crystal, at 633 nm, in the basal plane).", "Measured on TiO2 (phase not stated): refractive index 2.71 (polymorph).", "Measured on TiO2 (phase not stated): refractive index 2.75 (at 488 nm, in the basal plane).", "Measured on TiO2 (phase not stated): refractive index 2.7 (in the visible).", "Measured on TiO2 (rutile, P42/mnm): refractive index 2.6 (in the basal plane, 300 K, visible light).", "Measured on TiO2 (phase not stated): size of the birefringence 0.287 (single crystal).", "Measured on TiO2 (rutile, P42/mnm): size of the birefringence 0.287 (visible).", "Measured on TiO2 (rutile, P42/mnm): size of the birefringence 0.287 (mean value)."], "ground_state": {"method": "r²SCAN", "program": "dft", "energy_above_hull_meV_per_atom": 0, "magnetic_order": "none"}, "notes_on_the_results": {"notes": ["Every transition is moved up by 1.19 eV, which makes the least direct gap 4.58 eV, as in HSE06. The band gap in HSE06 is 4.38 eV, and without phonons nothing is absorbed between the two.", "The transition across r²SCAN's least direct gap, at a point near k = (0.44, 0, −0.09), is weak: its Kane energy 2|p|²/m is 0.57 eV, as a mean over polarisations. The first transition at that point whose mean Kane energy is 1 eV or more lies 0.52 eV higher.", "Some polarisation reaches 1 per μm at 4.58 eV, and at 4.77 eV all of them do, a spread of 0.20 eV.", "Up to 12 eV, the mean ε₂, smoothed, has peaks of 9.5 at 6.0 eV and 6.5 at 9.3 eV."]}, "run_times": {"this_property": ["HSE06 single point with band energies (12 atoms, 36 k-points, bands at 6 k-points): 23 s on 16 vCPUs (AMD EPYC).", "r²SCAN single point with independent-particle optics, 2 runs (12 atoms, 120 k-points): 12 s (1 k-point for the optics, 39 empty bands) and 14 min (53 empty bands) on 4 vCPUs.", "Together these used 62 vCPU-minutes."]}}